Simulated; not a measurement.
{"formula": "KTiO(AsO4)", "space_group": "Pna2_1", "property": "relaxed structure and ground state", "method": {"name": "r²SCAN", "program": "dft", "in_general": "The crystal is relaxed with density functional theory in a plane-wave PAW code, using r²SCAN, a meta-GGA functional, with spin. DFT starts from a learned potential's guess (PET-MAD or PET-OMat) where that lies near the starting structure, and from the starting structure too where the guess goes far. A few collinear magnetic orders are tried wherever a moment survives, and the relaxation keeps the starting symmetry unless such an order lowers it. All this is at 0 K, for perfectly ordered crystals, without zero-point energy, spin–orbit coupling, a Hubbard U or long-range dispersion forces."}, "values": {"volume_Å3_per_atom": 14.58, "density_g_per_cm3": 3.44, "formation_energy_eV_per_atom": -2.35, "cohesive_energy_eV_per_atom": 5.18, "band_gap_eV": 3.62, "least_direct_gap_eV": 3.62, "magnetic_order": "none"}, "structure": {"cell": {"a": 13.142, "b": 6.587, "c": 10.782}, "sites": [["K", "4a", 0.109, 0.2006, 0], ["K", "4a", 0.1252, 0.7785, 0.2553], ["Ti", "4a", 0.1272, 0.5064, 0.5594], ["Ti", "4a", 0.2458, 0.7668, 0.8112], ["As", "4a", 0.0019, 0.3319, 0.3035], ["As", "4a", 0.1809, 0.0087, 0.5524], ["O", "4a", 0.0062, 0.536, 0.6693], ["O", "4a", 0.0126, 0.5001, 0.4183], ["O", "4a", 0.099, 0.8248, 0.8256], ["O", "4a", 0.1061, 0.1829, 0.2853], ["O", "4a", 0.1059, 0.2089, 0.5821], ["O", "4a", 0.1075, 0.8078, 0.5171], ["O", "4a", 0.2177, 0.5618, 0.6753], ["O", "4a", 0.2194, 0.4559, 0.4254], ["O", "4a", 0.2389, 0.5407, 0.9303], ["O", "4a", 0.241, 0.4675, 0.1742]], "relaxed_in": "r²SCAN", "starting_structure": "a measured one from the Crystallography Open Database", "before_relaxation": {"space_group": "Pna2_1", "cell": {"a": 13.13, "b": 6.581, "c": 10.781}, "sites": [["K", "4a", 0.1075, 0.1977, 0], ["K", "4a", 0.1227, 0.7802, 0.2568], ["Ti", "4a", 0.1256, 0.5058, 0.5689], ["Ti", "4a", 0.2472, 0.7678, 0.819], ["As", "4a", 0.0019, 0.3304, 0.3113], ["As", "4a", 0.1814, 0.0065, 0.5592], ["O", "4a", 0.0066, 0.5341, 0.6784], ["O", "4a", 0.0129, 0.4948, 0.4274], ["O", "4a", 0.0988, 0.8262, 0.8311], ["O", "4a", 0.1061, 0.1822, 0.2926], ["O", "4a", 0.1057, 0.2065, 0.5872], ["O", "4a", 0.1081, 0.8057, 0.5229], ["O", "4a", 0.2177, 0.5555, 0.6813], ["O", "4a", 0.2206, 0.4569, 0.4313], ["O", "4a", 0.238, 0.5414, 0.9376], ["O", "4a", 0.2404, 0.4648, 0.18]]}}, "measured": ["Measured at an unlisted temperature: a = 13.130 Å, b = 6.581 Å and c = 10.781 Å (Mayo et al., Acta Crystallographica B, 1994; COD 2101228). The relaxed volume is 0.2% larger. In the measured cell, the relaxed fractional coordinates put every atom within 0.08 Å of its measured place."], "notes_on_the_results": {"notes": ["Relaxed KTiO(AsO₄): space group Pna2_1, 64 atoms in the primitive cell, 14.58 Å³ per atom, 3.44 g/cm³", "Neighbours: K1 has 9 O at 2.69 to 3.11 Å. K2 has 9 O (8 at 2.70 to 3.12 and 1 at 3.57 Å) [3 more O at 3.94 to 4.02 Å]. Ti1 and Ti2 have 6 O at 1.76 to 2.14 Å [TiO₆ octahedron, uneven bonds, angles 77 to 102°]. As1 and As2 have 4 O at 1.67 to 1.70 Å [AsO₄ tetrahedron, angles 104 to 115°]. O1, O2, O6 and O9 have 1 As at 1.67 to 1.70 Å, 1 Ti at 1.97 to 2.14 Å (As–O–Ti 125 to 130°) and 2 K at 2.69 to 3.12 Å. O3 has 1 As at 1.70 Å, 1 Ti at 1.97 Å (As–O–Ti 129°) and 1 K at 3.11 Å. O4 and O10 have 1 As at 1.69 to 1.70 Å, 1 Ti at 1.99 to 2.04 Å (As–O–Ti 127 to 129°) and 2 K (1 at 2.70 and 1 at 3.08 to 3.10 Å). O5 has 1 As at 1.68 Å, 1 Ti at 1.99 Å (As–O–Ti 132°) and 1 K at 3.57 Å. O7 has 2 Ti at 1.76 and 2.03 Å (141° apart) and 2 K at 2.91 and 3.10 Å. O8 has 2 Ti at 1.81 and 1.92 Å (142° apart) and 2 K at 2.89 and 3.07 Å. The shortest K–As distance is 3.40 Å, Ti–Ti 3.53 Å, K–Ti 3.69 Å and K–K 3.92 Å.", "Formation energy: −2.350 eV per atom, from bcc K (space group Im-3m), ω-Ti (space group P6/mmm, lower in r²SCAN than its usual form), black As (space group Cmce, not its usual form) and O₂ molecules.", "Magnetism: no moments survive from a start with parallel spins.", "Band gap (r²SCAN): 3.62 eV, direct, at Γ."]}, "run_times": {"this_calculation": ["The learned potential PET-MAD, first guess at the structure, which DFT may not use (64 atoms): 21 s on 4 vCPUs (AMD EPYC).", "r²SCAN single point, 2 runs (64 atoms): 25 s (12 k-points, spin-polarised) and 97 s (54 k-points) on 16 vCPUs.", "r²SCAN relaxation (64 atoms, 12 k-points, 7 steps): 35 s on 16 vCPUs (AMD EPYC).", "r²SCAN single point with band energies, 2 runs (64 atoms, 12 k-points): 36 s (bands at 15 k-points) and 57 s (bands at 39 k-points) on 16 vCPUs.", "Together these used 68 vCPU-minutes."]}}